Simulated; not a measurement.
{"formula": "KLi6IrO6", "space_group": "R-3m", "property": "infrared spectrum", "method": {"name": "r²SCAN, from the harmonic vibrations at Γ and the Born charges, with those charges from Berry phases, and with the electronic permittivity in HSE06", "program": "dft", "known_error": "In our tests of r²SCAN on 200 measured infrared and Raman lines of 41 crystals, half of the frequencies were within 1.6% and nine in ten within 7%, soft ones worst, but no intensity was compared with a measurement; none of those tests was on a magnet."}, "notes": ["In our tests HSE06's electronic permittivity was 5% below the measured one in MnO, and 7 to 25% below PBEsol+U's in four oxides.", "By symmetry, the optical modes are 3A1g + 6Eg, seen in Raman spectra alone; 5A2u + 7Eu, seen in infrared spectra alone; and 2A1u + 3A2g, seen in neither.", "Only a few kinds of bond are examined in naming a mode's motion, so it may also stretch others.", "The magnetic order has less symmetry than the atoms, and the modes are averaged over its domains, so any splitting that it causes is left out.", "The lines are at their harmonic, transverse frequencies. Stability away from Γ wasn't calculated. Intensities are areas, averaged over directions and for a mole of the formula as it's written. A relative one has the largest as 100, and is null where symmetry forbids the line. Brackets give the direction of the field that is absorbed. Only the main shares of the kinetic energy are given.", "The values leave out spin–orbit coupling.", "The remaining notes are on the crystal's structure and ground state.", "The magnetic orders were compared without spin–orbit coupling, which is strong on Ir, and can change which is lowest.", "r²SCAN can choose the wrong magnetic order, or give one to a crystal that really has none."], "caution": "The crystal's structure or ground state is in some doubt; see the notes after the results.", "structure": {"cell": {"a": 8.161, "c": 7.107}, "sites": [["K", "3a", 0, 0, 0], ["Li", "18g", 0.3393, 0, 0.5], ["Ir", "3b", 0, 0, 0.5], ["O", "18h", 0.1177, 0.8823, 0.6565]], "relaxed_in": "r²SCAN", "starting_structure": "a calculated one from the Materials Project"}, "values": {"infrared_active_lines": 12, "strongest_line_cm-1": 489, "its_intensity_km_per_mol": 5275, "total_intensity_km_per_mol": 8496, "highest_polar_longitudinal_frequency_cm-1": 727, "lines": [{"frequency_cm-1": 97, "symmetry": "A2u (∥ c)", "relative_intensity": 0, "raman_active": false, "kinetic_energy": "K 87%"}, {"frequency_cm-1": 126, "symmetry": "Eu (⊥ c)", "relative_intensity": 3, "raman_active": false, "kinetic_energy": "K 84%"}, {"frequency_cm-1": 134, "symmetry": "A2g", "relative_intensity": null, "raman_active": false, "kinetic_energy": "O 50%, Li 50%"}, {"frequency_cm-1": 264, "symmetry": "Eg", "relative_intensity": null, "raman_active": true, "kinetic_energy": "O 95%"}, {"frequency_cm-1": 269, "symmetry": "A2u (∥ c)", "relative_intensity": 0, "raman_active": false, "kinetic_energy": "O 43%, Ir 30%, Li 27%"}, {"frequency_cm-1": 320, "symmetry": "A1g", "relative_intensity": null, "raman_active": true, "kinetic_energy": "O 90%"}, {"frequency_cm-1": 331, "symmetry": "Eu (⊥ c)", "relative_intensity": 4, "raman_active": false, "kinetic_energy": "O 49%, Ir 29%, Li 20%"}, {"frequency_cm-1": 348, "symmetry": "A2g", "relative_intensity": null, "raman_active": false, "kinetic_energy": "Li 73%, O 27%", "motion": "stretches Li–O"}, {"frequency_cm-1": 349, "symmetry": "Eu (⊥ c)", "relative_intensity": 0, "raman_active": false, "kinetic_energy": "Li 53%, O 44%"}, {"frequency_cm-1": 378, "symmetry": "Eg", "relative_intensity": null, "raman_active": true, "kinetic_energy": "O 54%, Li 46%"}, {"frequency_cm-1": 394, "symmetry": "A2u (∥ c)", "relative_intensity": 4, "raman_active": false, "kinetic_energy": "Li 61%, O 32%"}, {"frequency_cm-1": 402, "symmetry": "Eu (⊥ c)", "relative_intensity": 0, "raman_active": false, "kinetic_energy": "O 68%, Li 31%"}, {"frequency_cm-1": 441, "symmetry": "A1u", "relative_intensity": null, "raman_active": false, "kinetic_energy": "Li 91%", "motion": "stretches Li–O"}, {"frequency_cm-1": 447, "symmetry": "A2u (∥ c)", "relative_intensity": 19, "raman_active": false, "kinetic_energy": "O 57%, Li 40%", "motion": "stretches Ir–O and Li–O"}, {"frequency_cm-1": 447, "symmetry": "A2g", "relative_intensity": null, "raman_active": false, "kinetic_energy": "Li 77%, O 23%", "motion": "stretches Li–O"}, {"frequency_cm-1": 448, "symmetry": "Eg", "relative_intensity": null, "raman_active": true, "kinetic_energy": "Li 67%, O 33%"}, {"frequency_cm-1": 461, "symmetry": "A1u", "relative_intensity": null, "raman_active": false, "kinetic_energy": "O 91%"}, {"frequency_cm-1": 489, "symmetry": "Eu (⊥ c)", "relative_intensity": 100, "raman_active": false, "kinetic_energy": "Li 52%, O 47%", "motion": "stretches Li–O"}, {"frequency_cm-1": 543, "symmetry": "Eg", "relative_intensity": null, "raman_active": true, "kinetic_energy": "Li 53%, O 47%", "motion": "stretches Li–O"}, {"frequency_cm-1": 549, "symmetry": "A1g", "relative_intensity": null, "raman_active": true, "kinetic_energy": "Li 87%", "motion": "stretches Li–O"}, {"frequency_cm-1": 549, "symmetry": "A2u (∥ c)", "relative_intensity": 26, "raman_active": false, "kinetic_energy": "Li 56%, O 39%", "motion": "stretches Li–O"}, {"frequency_cm-1": 555, "symmetry": "Eu (⊥ c)", "relative_intensity": 0, "raman_active": false, "kinetic_energy": "O 53%, Li 44%", "motion": "stretches Li–O"}, {"frequency_cm-1": 559, "symmetry": "Eg", "relative_intensity": null, "raman_active": true, "kinetic_energy": "Li 74%, O 26%", "motion": "stretches Li–O"}, {"frequency_cm-1": 606, "symmetry": "Eu (⊥ c)", "relative_intensity": 4, "raman_active": false, "kinetic_energy": "Li 87%", "motion": "stretches Li–O"}, {"frequency_cm-1": 624, "symmetry": "Eg", "relative_intensity": null, "raman_active": true, "kinetic_energy": "Li 55%, O 45%", "motion": "stretches Li–O"}, {"frequency_cm-1": 672, "symmetry": "A1g", "relative_intensity": null, "raman_active": true, "kinetic_energy": "O 97%", "motion": "stretches Ir–O"}]}, "ground_state": {"method": "r²SCAN", "program": "dft", "energy_above_hull_meV_per_atom": 0, "magnetic_order": "antiferromagnetic"}, "notes_on_the_results": {"notes": ["The Born charges, as means over directions and each element's atoms, are 1.33 for K, 1.01 for Li, 4.43 for Ir and −1.97 for O. A line's dipole needn't follow from the mean Born charges, since their principal values run from 0.54 to 1.25 for Li and from −3.26 to −1.21 for O.", "The remaining notes are on the crystal's structure and ground state.", "A distortion to a lower symmetry strains the crystal by up to 1.4% and shifts atoms by up to 0.03 Å, which is averaged out in the structure that is given.", "Without a U, the gap in r²SCAN of a compound with moments on an open d shell can be several times too narrow.", "By the formula's charges, its Ir has four 5d electrons, and in an octahedron spin–orbit coupling usually leaves such an ion with no moment (J = 0). So the real crystal may well have no moments on Ir, and no order of them. In our tests K₂OsBr₆ and Ba₂YIrO₆ kept their moments even with the coupling, though both are really non-magnetic (Warzanowski et al., doi:10.1103/PhysRevB.108.125120, 2023; and Hammerath et al., arXiv:1707.06027, 2017)."]}, "run_times": {"this_property": ["r²SCAN finite-difference Γ-point phonons with their ground state (28 atoms, 144 k-points, spin-polarised): 11 min on 16 vCPUs (AMD EPYC).", "r²SCAN single point with Berry-phase polarisation, 24 runs (28 atoms, 210 k-points, spin-polarised): 14 to 79 s each on 16 vCPUs, summing to 21 min.", "HSE06 single point (28 atoms, 36 k-points, spin-polarised): 32 s on 16 vCPUs (AMD EPYC).", "HSE06 DFPT permittivity and Born charges with their ground state (28 atoms, 36 k-points, further k-points of its own for the field's response, spin-polarised): 5.0 min on 32 vCPUs (AMD EPYC).", "Together these used 11 vCPU-hours."]}}